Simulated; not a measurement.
{"formula": "BiAsSe3", "space_group": "R3m", "property": "one free layer's structure and bands, and the energy to peel it off the crystal", "method": {"name": "r²SCAN+rVV10, with HSE06 for the gap that is marked so", "program": "dft", "known_error": "In our tests its exfoliation energies lay within the wide scatter of measurements for three crystals and 35% under the one measurement for a fourth, the gaps of 11 monolayers were on average a fifth narrower than tunnelling spectra give on a substrate (which itself narrows them), and the ionisation energies of three dichalcogenides were within 0.15 eV of the usual values on a substrate, so that with the narrow gaps their affinities came out 0.4 to 0.6 eV too large, while wide-gap BN's ionisation energy was 1.5 eV too small. Those tests were all without HSE06."}, "notes": ["Here k is in the reciprocal vectors of the layer's cell.", "The layer is polar, so its ionisation energies and affinities are for its lower face and then its upper one, by the heights in its structure.", "The layer's other figures leave out spin–orbit coupling.", "The shortest contact between the crystal's layers is Se–Se.", "The layer was relaxed with about 14 Å of vacuum between its images, keeping its symmetry, and wasn't tested for distortions or unstable vibrations. Its cell is converged to about 0.3% by its stress, with any steps made between relaxations in fixed cells.", "The space group and the ground state are the bulk crystal's, as are the sizes of the errors in the later notes, though their warnings about the method hold for the layer too.", "The remaining notes are on the crystal's structure and ground state.", "The ground state's two gaps alone don't show whether spin–orbit coupling has inverted the bands.", "Without spin–orbit coupling, the gap in r²SCAN+rVV10 of a compound of Pb, Bi or Po can be far wider than the real one, as it is in PbTe and Bi₂Te₃.", "With spin–orbit coupling a gap in r²SCAN+rVV10 is usually too narrow, unless the bands are inverted, so it needn't be nearer the real one than the gap without."], "caution": "Some of these results are doubtful; see the notes after them.", "structure": {"free_layer": {"layer_group_in_its_standard_setting": "p3m1", "cell": {"a": 3.939, "b": 3.939, "gamma": 120.0}, "columns": ["element", "x", "y", "height_Å"], "atoms": [["Bi", 0.0, 0.0, 1.714], ["As", 0.3333, 0.6667, -2.014], ["Se", 0.0, 0.0, -3.379], ["Se", 0.6667, 0.3333, -0.313], ["Se", 0.3333, 0.6667, 3.379]], "relaxed_in": "r²SCAN+rVV10"}, "bulk_crystal": {"cell": {"a": 3.954, "c": 28.77}, "sites": [["Bi", "3a", 0, 0, 0], ["As", "3a", 0, 0, 0.2044], ["Se", "3a", 0, 0, 0.3912], ["Se", "3a", 0, 0, 0.5966], ["Se", "3a", 0, 0, 0.8237]], "relaxed_in": "r²SCAN+rVV10", "starting_structure": "a calculated one, made by putting other elements into a structure from the Materials Project or the Crystallography Open Database and relaxing it with the learned potential PET-OMat"}}, "values": {"exfoliation_energy_meV_per_Å2": 19.9, "exfoliation_energy_meV_per_atom": 54, "layer_band_gap_eV": 0.99, "layer_gap_is_direct": false, "layer_least_direct_gap_eV": 1.36, "layer_valence_top_at": "a point near k = (0.18, 0.06)", "layer_conduction_bottom_at": "Γ", "layer_band_gap_hse06_eV": 1.24, "layer_band_gap_with_spin_orbit_eV": 0.71, "layer_ionisation_energy_eV": [5.93, 5.88], "layer_electron_affinity_eV": [4.95, 4.89], "layer_step_in_vacuum_level_eV": 0.05, "layer_magnetic_order": "none", "layer_thickness_between_outermost_nuclei_Å": 6.76, "layer_strain_when_freed_percent": -0.4, "layer_spacing_in_the_crystal_Å": 9.59, "shortest_contact_between_layers_Å": 3.66}, "ground_state": {"method": "r²SCAN+rVV10", "program": "dft", "energy_above_hull_meV_per_atom": 53, "magnetic_order": "none"}, "notes_on_the_results": {"notes": ["Where the edges lie is less sure than the gap, since other valleys may come close.", "In HSE06, by the DFT code, at the same positions and without spin–orbit coupling or a dipole correction, the layer's gap is 1.24 eV, indirect by 0.38 eV. The crystal's gap in HSE06 is 0.77 eV.", "In the DFT code's r²SCAN+rVV10, with no dipole correction, the layer's gap is 0.71 eV with spin–orbit coupling and 0.99 eV without."]}, "run_times": {"this_property": ["r²SCAN+rVV10 single point, 8 runs (5 atoms): from 7 s (36 k-points, cell with vacuum) to 22 s (256 k-points) on 4 vCPUs, summing to 1.7 min.", "r²SCAN+rVV10 relaxation in a fixed cell, 3 runs (5 atoms, 64 k-points, cell with vacuum): from 10 s (4 steps) to 13 s (5 steps) on 4 vCPUs (AMD EPYC), summing to 35 s.", "r²SCAN+rVV10 single point with band energies, 6 runs (5 atoms, 36 k-points, cell with vacuum): from 8 s (bands at 30 k-points) to 27 s (bands at 80 k-points) on 4 vCPUs, summing to 94 s.", "HSE06 single point with band energies, 2 runs (5 atoms): 24 s (121 k-points, bands at 4 k-points) and 35 s (98 k-points, bands at 2 k-points, cell with vacuum) on 16 vCPUs (AMD EPYC).", "r²SCAN+rVV10+SOC single point with band energies (5 atoms, 25 k-points, bands at 13 k-points, cell with vacuum): 27 s on 4 vCPUs (Intel Xeon).", "r²SCAN+rVV10+SOC single point with band energies (5 atoms, 25 k-points, with a search for the band edges over many further k-points, cell with vacuum): 10 s on 16 vCPUs (AMD EPYC).", "Together these used 35 vCPU-minutes."]}}